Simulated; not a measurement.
{"formula": "CaFeB14", "space_group": "Imma", "property": "refractive index and optical absorption", "method": {"name": "r²SCAN by independent particles, moved to HSE06's gap, without excitons, local fields, phonons or spin–orbit coupling", "program": "dft", "known_error": "We have no test on magnets, and in our tests on 54 other crystals with direct gaps over 1.2 eV, it missed the refractive index measured below the gap by 3% on average."}, "notes": ["HSE06 can open a false gap in a magnetic chalcogenide, pnictide or intermetallic compound of V, Cr, Fe, Co or Ni that is really a metal, or make a real gap far too wide: in one of our tests three times the measured one.", "The onsets share the error of HSE06's gap. In our tests on 44 magnetic insulators of 3d metals, HSE06 missed the measured gap, mostly an edge of absorption, by 0.7 eV on average, and was usually too wide.", "The remaining notes are on the crystal's structure and ground state.", "r²SCAN puts the magnetic metals Cr, Fe and Co too low in energy beside many of their compounds, so one that has been made can seem unstable, most of all where that element is among its competing phases.", "In an intermetallic compound, boride, carbide or silicide of a transition metal, the gap in r²SCAN can be too wide as well as too narrow.", "r²SCAN can choose the wrong magnetic order, or give one to a crystal that really has none."], "caution": "Some of these results are doubtful; see the notes after them.", "values": {"refractive_index_at_long_wavelengths": 3.32, "electronic_permittivity": 11.0, "refractive_index_at_589_nm": 4.09, "refractive_index_at_589_nm_by_polarisation": {"along a": 3.96, "along b": 4.56, "along c": 3.72}, "birefringence_at_long_wavelengths": 0.161, "birefringence_at_589_nm": 0.837, "abbe_number": null, "onset_of_direct_absorption_at_1_per_μm_eV": 1.74, "onset_above_band_gap_eV": 0.3, "onset_of_direct_absorption_at_10_per_μm_eV": 1.94, "direct_absorption_at_589_nm_per_μm": 23, "efficiency_of_an_ideal_solar_cell_0.5_μm_thick_by_direct_absorption_percent": 22.5}, "structure": {"cell": {"a": 5.861, "b": 10.522, "c": 8.281}, "sites": [["Ca", "4e", 0, 0.25, 0.64], ["Fe", "4c", 0.25, 0.25, 0.25], ["B", "8h", 0, 0.0876, 0.1671], ["B", "8h", 0, 0.1402, 0.3716], ["B", "8h", 0, 0.1659, 0.9664], ["B", "16j", 0.1597, 0.0584, 0.8384], ["B", "16j", 0.2481, 0.0792, 0.0453]], "relaxed_in": "r²SCAN", "starting_structure": "a calculated one from the Alexandria database"}, "ground_state": {"method": "r²SCAN", "program": "dft", "energy_above_hull_meV_per_atom": 53, "magnetic_order": "antiferromagnetic"}, "notes_on_the_results": {"notes": ["Every transition is moved up by 1.00 eV, which makes the least direct gap 1.68 eV, as in HSE06. The band gap in HSE06 is 1.44 eV, and without phonons nothing is absorbed between the two.", "The transition across r²SCAN's least direct gap is forbidden or nearly so: its Kane energy 2|p|²/m is under 0.01 eV. The first transition at that point whose mean Kane energy is 1 eV or more lies 0.46 eV higher.", "The polarisations' onsets lie close together: their spread, from where one reaches 1 per μm to where all do, is 0.02 eV.", "Up to 9 eV, the mean ε₂, smoothed by 0.1 eV, has peaks of 8.4 at 2.2 eV and 11 at 7.3 eV.", "Light of 589 nm lies above the direct gap, so the index there is the real part of a complex one, which we haven't tested and which can change fast with the wavelength. The mean index doesn't rise from 656 nm to 486, where it is 4.22 and 3.45, so it has no Abbe number.", "Sunlight (AM1.5G) offers 31.1 mA/cm² above the band gap of 1.44 eV, of which a film 500 nm thick on a mirror, with no reflection at its front, absorbs 21.5 by direct transitions. With only the radiative loss of a perfect absorber with that gap, a film's efficiency would be 22.5%. That is as uncertain as the absorption near the edge.", "The shift exceeds the gap that it corrects, so the strength of the absorption near the edge is uncertain. Where that absorption is strong, the index is uncertain too, even at long wavelengths. In a magnet one shift for all transitions is crude, and those within an ion's own shell, which colour many such crystals, are missing."]}, "run_times": {"this_property": ["HSE06 single point with band energies (64 atoms, 18 k-points, bands at 7 k-points, spin-polarised): 2.9 min on 16 vCPUs (Intel Xeon).", "r²SCAN single point with independent-particle optics (64 atoms, 80 k-points, 40-point k-mesh for the optics, 313 bands, k·p interpolation between the k-points, spin-polarised): 2.9 min on 16 vCPUs (Intel Xeon).", "r²SCAN single point with independent-particle optics (64 atoms, 80 k-points, 1 k-point for the optics, 114 empty bands, spin-polarised): 2.5 min on 16 vCPUs (Intel Xeon).", "Together these used 2.2 vCPU-hours."]}}